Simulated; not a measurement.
{"formula": "Ni(IO3)2·4H2O", "space_group": "P2_1/c", "property": "magnetic ground state among collinear orders", "method": {"name": "r²SCAN+rVV10", "program": "dft", "known_error": "On insulators without a U in our tests, it told rightly whether a magnet has a net moment or is an antiferromagnet in 124 of 135, missed measured ordered moments by 0.4 μB on average, and gave an order to 9 of 22 that really have none. Its competing phases and elements may have used any of our builds. Put on one zero, their energies agreed within 0.13 meV per atom in nine of ten, but about one magnetic run in fifty ended in another state."}, "notes": ["The moments are spins alone, and a site's is that within a sphere whose radius is about 0.4 of its atom's shortest bond.", "A label such as O2 counts that element's sites, in the structure's order.", "The values with spin–orbit coupling rest on a further run, with no atom moved and the spins started along c. All the others leave it out.", "Without a U, the gap in r²SCAN+rVV10 of a compound with moments on an open d shell can be several times too narrow."], "caution": "Some of these results are doubtful; see the notes after them.", "values": {"magnetic_order": "ferromagnetic", "kind_of_order_is_decided_in_this_method": false, "net_moment_μB_per_formula_unit": 2.0, "magnetisation_T": 0.11, "site_moments_μB": {"Ni": 1.68, "O2": 0.04}, "with_spin_orbit": {"sizes_of_spin_moments_μB": {"Ni": 1.68}, "net_spin_moment_μB_per_formula_unit": 2.0}, "without_it_on_the_same_k_points": {"sizes_of_spin_moments_μB": {"Ni": 1.68}, "net_spin_moment_μB_per_formula_unit": 2.0}, "list_of_orders": [{"order": "parallel spins", "energy_meV_per_magnetic_atom": 0}, {"order": "spins opposed in half of the Ni–Ni pairs at 5.25 Å, all at 6.34 Å and all at 8.18 Å", "energy_meV_per_magnetic_atom": 0.1}, {"order": "spins opposed in none of the Ni–Ni pairs at 5.25 Å, none at 6.34 Å and all at 8.18 Å", "energy_meV_per_magnetic_atom": 0.1}, {"order": "spins opposed in half of the Ni–Ni pairs at 5.25 Å, none at 6.34 Å and none at 8.18 Å", "energy_meV_per_magnetic_atom": 0.1}, {"order": "spins opposed in all of the Ni–Ni pairs at 5.25 Å, none at 6.34 Å and none at 8.18 Å", "energy_meV_per_magnetic_atom": 0.1}]}, "structure": {"cell": {"a": 8.178, "b": 6.336, "c": 8.384, "beta": 99.84}, "sites": [["Ni", "2a", 0, 0, 0], ["H", "4e", -0.0087, 0.1224, 0.6934], ["H", "4e", 0.1586, 0.0054, 0.7629], ["H", "4e", 0.2585, 0.1182, 0.2267], ["H", "4e", 0.2714, 0.2247, 0.0563], ["I", "4e", 0.3399, 0.6873, 0.033], ["O", "4e", 0.0706, 0.0937, 0.7935], ["O", "4e", 0.1147, 0.7169, 0.9803], ["O", "4e", 0.2349, 0.0977, 0.109], ["O", "4e", 0.3414, 0.0761, 0.4432], ["O", "4e", 0.3502, 0.6149, 0.2435]], "relaxed_in": "r²SCAN+rVV10", "starting_structure": "a measured one from the Crystallography Open Database"}, "ground_state": {"method": "r²SCAN+rVV10", "program": "dft", "energy_above_hull_meV_per_atom": 0}, "notes_on_the_results": {"notes": ["By their coarse meshes of k-points, the list's energies can be several meV off.", "The lowest orders that were compared lie within 1 meV per magnetic atom of each other, so in this method the crystal would order only below about 10 K, if at all, unless other pairs of spins couple more strongly.", "Its volume ends 5% smaller than in the measured structure from which it began. The calculation leaves out thermal and zero-point expansion.", "The magnetic order is undecided, since the lowest states are too close to rank with confidence. One of them has opposed spins and no net moment, and the values are for another.", "This is the lowest state found from nine collinear starts. The list's distances and energies, per Ni, are from rougher runs with fewer k-points, on the structure relaxed from parallel spins. In the rougher runs, an opposed order at +0.2 meV per Ni has a gap in r²SCAN+rVV10 that is 0.08 eV wider than parallel spins'. The list leaves out further states, from +0.2 up."]}}